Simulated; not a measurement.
{"formula": "Sr2Rh4SnBi3", "space_group": "P-4m2", "property": "plasma frequency and Fermi velocity", "method": {"name": "r²SCAN", "program": "The DFT code and BoltzTraP2 26.3.1", "known_error": "In our tests on 28 metals, its plasma frequencies missed the measured ones by 13% in the median and were mostly too high, most of all in the magnets Fe and FeSn, at 1.7 and 2.6 times the measured."}, "notes": ["BoltzTraP2 interpolated the bands from 594 irreducible k-points. The sums over the Fermi surface are at 300 K, without spin–orbit coupling. The plasma frequency is Drude's, unscreened. All electrons are taken to have one mean free path λ, which isn't calculated. Correlations that make electrons heavier are left out.", "These are the figures of the magnetic order that is given, and can change much with that order.", "The remaining notes are on the crystal's structure and ground state.", "The magnetic orders were compared without spin–orbit coupling, which is strong on Rh, and can change which is lowest."], "caution": "The crystal's structure or ground state is in some doubt; see the notes after the results.", "structure": {"cell": {"a": 4.638, "c": 10.94}, "sites": [["Sr", "2g", 0, 0.5, 0.2487], ["Rh", "1a", 0, 0, 0], ["Rh", "1b", 0.5, 0.5, 0], ["Rh", "2g", 0, 0.5, 0.6247], ["Sn", "1c", 0.5, 0.5, 0.5], ["Bi", "1d", 0, 0, 0.5], ["Bi", "2g", 0, 0.5, 0.8708]], "relaxed_in": "r²SCAN", "starting_structure": "a calculated one from the Alexandria database"}, "values": {"plasma_frequency_eV": 3.91, "rms_fermi_velocity_1e5_m_per_s": 5.07, "resistivity_times_mean_free_path_1e-16_ohm_m2": 16.9, "lowest_plasma_frequency_eV": 2.84, "highest_plasma_frequency_eV": 4.35, "resistivity_times_mean_free_path_along_best_axis_1e-16_ohm_m2": 13.2, "resistivity_times_mean_free_path_along_worst_axis_1e-16_ohm_m2": 38.5, "spin_polarisation_of_current_percent": 12}, "ground_state": {"method": "r²SCAN", "program": "dft", "energy_above_hull_meV_per_atom": 43, "magnetic_order": "ferromagnetic", "kind_of_order_is_decided_in_this_method": false}, "notes_on_the_results": {"notes": ["The plasma frequency is 4.35 eV in the ab plane and 2.84 along c, with a root mean square of 3.91.", "The resistivity times λ is 13.2 × 10⁻¹⁶ Ω m² in the ab plane and 38.5 along c, with a harmonic mean of 16.9.", "The mean plasma frequency is 2.92 eV for the majority spin and 2.60 eV for the minority spin, which add in squares. In these sums the two spins have 0.29 and 0.25 states per eV and atom, with root-mean-square velocities of 5.15 and 4.97 × 10⁵ m/s. With one relaxation time, the current's spin polarisation is 12%, in favour of the majority spin.", "The remaining notes are on the crystal's structure and ground state.", "The magnetic order is undecided, since the lowest states are too close to rank with confidence. DFT often gives a metal weak moments that the real one lacks, so this one's may not be real."]}, "run_times": {"this_property": ["r²SCAN single point with band energies, 7 runs (10 atoms, 512 k-points, spin-polarised): from 28 s (bands at 40 k-points) to 2.2 min (bands at 320 k-points) on 16 vCPUs (AMD EPYC), summing to 8.5 min.", "BoltzTraP2, band interpolation and Boltzmann transport, 4 runs (10 atoms, 17 bands): from 7 s (98 irreducible k-points) to 15 s (594 irreducible k-points) on 4 vCPUs (AMD EPYC), summing to 38 s.", "Together these used 2.3 vCPU-hours."]}}